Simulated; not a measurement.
{"property": "capture of carriers at a defect's level", "host": "α-quartz SiO₂", "formula": "SiO2", "space_group": "P3_221", "defect": "F on a site of O next to a vacancy of O", "symbol": "F_O–v_O", "level": "(+3/+2)", "method": "Every value is calculated by DFT, and not measured, in our plane-wave PAW DFT code. Each is under its method's name: the screened hybrid HSE06; DD-r²SCAN, which is r²SCAN with a share of 1/ε∞ = 0.417 of unscreened exact exchange; the middle-range hybrid HISS; or plain r²SCAN, whose gap is too narrow. The cell has 144 sites, on r²SCAN's lattice, with one mean-value k-point and smooth cutoffs centred on 510 eV (HSE06 and HISS) and 570 eV (DD-r²SCAN and r²SCAN). Each charge's start came from a search of many sites, shapes and spins in r²SCAN and HSE06, on an earlier build. HSE06 relaxed those starts. To find two states that a downhill path joins, one charge's structure is then given the other charge and relaxed. Each method relaxed both states at those spins, and followed each along the line through the minima, with closed shells kept unpolarised. Lower electronic states were searched for at both minima's structures, and not at the other points. The points take a looser SCF tolerance than the default, which moved a test's energy by under 0.2 meV. Where the carrier leaves its orbital on the defect, the difference of the two curves is extended as a straight line. Levels have Kumagai and Oba's correction (Phys. Rev. B 89, 195205), and count from that method's own band edges. The ions beyond the cell are added, as a second vibration that a point charge displaces, to the relaxation energies, Huang–Rhys factors, light, barriers and cross-sections. Cross-sections follow Alkauskas, Yan and Van de Walle (Phys. Rev. B 90, 075202), on each method's anharmonic curves. All take HSE06's electron–phonon coupling with the bands within 26 meV of the edge, uncorrected for the cell's charge, and a point charge's Sommerfeld factor at HSE06's harmonic mean mass. That analysis is by our own code. There is no spin–orbit coupling, dispersion term, vibrational entropy or narrowing of the gap by vibrations.", "lab_check": {"result": "This kind missed most of the marks that were set before it was compared with measurements. Only its levels passed. The figures are HSE06's, mostly for Si, Ge and GaN, and no gate oxide or silicon nitride was checked.", "levels": "Passed in HSE06 and DD-r²SCAN, and missed in the other two. 55 of 57 were found, and missed by 0.13 eV on average (10% of the gap), and by up to 0.67. DD-r²SCAN's missed by 0.13, HISS's by 0.18 and r²SCAN's by 0.28. Differences within a host missed by 0.14 eV, which is 90% of their mean size, though those over 0.2 eV had the right sign in 93% of pairs. The only three in oxides (Ga₂O₃ and ZnO) were all about 0.4 eV too shallow (34 to 71% of their depth). HSE06's gaps of GaN and AlN are 8% too narrow, and the other hybrids' 5 to 16% too wide. Oxides' gaps may be further off.", "relaxation_energies": "Missed. 20 were too large by 0.17 eV on average (53% of the measured mean), as an offset and not a factor, and the other hybrids' were larger still. In GaN about 0.07 eV of that comes from how the measured ones are defined. Changes within a host were good to 28%, and those over 0.1 eV had the right sign in 96% of pairs. Ten phonon energies were 37% too low, largely as they leave out the ions beyond the cell.", "light": "Missed. All 16 energies were too low, by 0.45 eV on average (17%; DD-r²SCAN's missed by 12% and HISS's by 11%) and by up to 1.3 in ZnO, though changes over 0.2 eV within a host all had the right sign. Ten widths in GaN were within 11% on average, but their order was unreliable.", "cross_sections": "Missed badly. 30 of 44 got a value. The 16 that release under three times their relaxation energy were off by a median factor of 10, and by up to 10⁵. The other 14 were off by a median factor of about 6,000, and by up to 10¹⁰ or more, nearly all too low, as were all 7 at attractive centres.", "barriers": "Missed. The cross-sections' own had a value for only 11, which missed by 0.02 eV on average, or as much as their size. Of the 16 classical barriers on the curves, 8 were under 0.1 eV, and the rest were 0.12 to 2.3 eV. So a high barrier or a small cross-section here doesn't show that the real capture is slow."}, "known_error": "A random sample, of 69 levels of 25 defects, was repeated in HSE06 in a cell about twice as large, at one k-point. In gaps over 2 eV the levels moved by 0.3% of the gap on average, the relaxation energies by 1.5% of their mean and the barriers by 5% of theirs. In narrower gaps those were 1.3%, 7% and 27%, the last mostly in a few cases. Cross-sections typically moved under twofold, but at worst by over 10⁵ (in Ge). By the later, fuller set of those repeats, about one in nine distances between the minima, and one in seven Huang–Rhys factors, moved by 10% or more. Searching 26 crossings in all coordinates changed their barriers by about 20% of their mean, and lowered 5 by over 0.1 eV. In a small cell, VASP's HSE06 repeated 172 sums of the two relaxation energies to 0.3% of their mean in the wider gaps, and to 0.5% in the narrower. In one more it ended in another electronic state, and was 55% higher. A barrier that rests on an extended curve is rough. Searching 61 defects again, with three times the random moves, found a lower state at 7 of their 183 stable charges (4%).", "definitions": "Q is the mass-weighted distance along the straight line from the higher charge's minimum (x = 0) to the lower's (x = 1). A charge's relaxation energy is its energy at the other's structure above its own minimum. Its phonon energy is from the cell's curvature along Q about that minimum, and its Huang–Rhys factor counts the phonons in its relaxation. A barrier on the curves is the least classical energy at which the two states meet, with the carrier at its band's edge. Tunnelling or a crossing off the line can make a real activation energy far lower, and a repulsive centre's field adds to it. Marcus's is (released − λ)²/4λ, for the mean relaxation energy λ, where the two are within twofold. A capture is inverted if it releases more than the final charge's relaxation energy. Light's energies are vertical ones, between the level and that band's edge. They're given where they lie in the gap and both charges keep the carrier on the defect, and don't show that it glows. A width is at half height, for a Gaussian. It takes one vibration along the line for all those in the cell, and so is narrower than they would give wherever soft and stiff ones both take part. A cross-section is for direct capture by many phonons alone, into one final structure, and is the coefficient over √(3kT/m), with the density-of-states mass. It leaves out capture through excited or hydrogen-like states, other vibrations, Auger capture and light, so a real one can be far larger. The carrier is taken to be in its band, though many oxides trap holes by themselves. A host's atom between the sites, with an empty site beside it, has sometimes just swung aside by about 1 Å, with its bonds whole. A small v is a vacancy.", "notes_with_values_in_HSE06_unless_they_name_another_method": ["Some of these results are doubtful; see the notes after them."], "band_gap_eV": {"HSE06": 7.82, "DD-r²SCAN": 10.58, "HISS": 8.97, "r²SCAN": 6.61}, "level_above_valence_band_eV": {"HSE06": 1.01, "DD-r²SCAN": 2.54, "HISS": 1.69, "r²SCAN": 0.14}, "distance_between_the_minima_u½Å": {"HSE06": 4.67, "DD-r²SCAN": 5.69, "HISS": 5.03, "r²SCAN": 4.86}, "longest_move_of_an_atom_Å": {"HSE06": 0.72, "DD-r²SCAN": 0.82, "HISS": 0.75, "r²SCAN": 0.77}, "part_of_each_relaxation_energy_from_ions_beyond_the_cell_eV": 0.33, "states": [{"charge": 3, "net_spin_μB": 0, "structure_in_HSE06": "One Si lies between the sites, with 4 O at 1.58 to 1.81 Å. One F lies on a 2-fold site of O, with 2 Si at 1.59 to 2.05 Å. A 2-fold site of O is empty, 3.00 Å from the Si and 2.62 Å from the F. A 4-fold site of Si is empty, 1.39 Å from the Si and 3.50 Å from the F. The two empty sites are 1.62 Å apart. Those two atoms are 4.67 Å apart.", "relaxation_is_a_rough_one_from_an_extended_curve_in": "r²SCAN", "relaxation_energy_eV": {"HSE06": 2.38, "DD-r²SCAN": 2.65, "HISS": 2.6, "r²SCAN": 2.09}, "phonon_energy_meV": {"HSE06": 30, "DD-r²SCAN": 26, "HISS": 28, "r²SCAN": 28}, "Huang_Rhys_factor": {"HSE06": 72.0, "DD-r²SCAN": 90.0, "HISS": 82.0, "r²SCAN": 65.0}}, {"charge": 2, "net_spin_μB": 1, "structure_in_HSE06": "One Si lies between the sites, with 4 O at 1.58 to 1.81 Å. One F lies on a 2-fold site of O, with 2 Si at 1.73 to 1.80 Å. A 2-fold site of O is empty, 3.02 Å from the Si and 2.67 Å from the F. A 4-fold site of Si is empty, 1.41 Å from the Si and 3.57 Å from the F. The two empty sites are 1.62 Å apart. Those two atoms are 4.75 Å apart.", "relaxation_energy_eV": {"HSE06": 3.23, "DD-r²SCAN": 3.39, "HISS": 3.47, "r²SCAN": 3.12}, "phonon_energy_meV": {"HSE06": 43, "DD-r²SCAN": 38, "HISS": 41, "r²SCAN": 42}, "Huang_Rhys_factor": {"HSE06": 70.0, "DD-r²SCAN": 84.0, "HISS": 80.0, "r²SCAN": 69.0}}], "electron_capture": {"reaction": "F_O–v_O(+3) + e⁻ → F_O–v_O(+2)", "centre": "attractive", "energy_released_eV": {"HSE06": 6.82, "DD-r²SCAN": 8.04, "HISS": 7.29, "r²SCAN": 6.47}, "barrier_on_the_curves_eV": {"HSE06": "not found, as the level stops moving", "DD-r²SCAN": "not found, as the level stops moving", "HISS": "not found, as the level stops moving", "r²SCAN": "not found, as the level stops moving"}, "Marcus's_barrier_eV": {"HSE06": 1.43, "DD-r²SCAN": 2.08, "HISS": 1.48, "r²SCAN": 1.43}, "emitted_light_eV": {"HSE06": 3.59, "DD-r²SCAN": 4.65, "HISS": 3.81, "r²SCAN": 3.35}, "no_cross_section": "The curves give none."}, "hole_capture": {"reaction": "F_O–v_O(+2) + h⁺ → F_O–v_O(+3)", "centre": "repulsive", "energy_released_eV": {"HSE06": 1.01, "DD-r²SCAN": 2.54, "HISS": 1.69, "r²SCAN": 0.14}, "barrier_on_the_curves_eV": {"DD-r²SCAN": 0.0}, "Marcus's_barrier_eV": {"HSE06": 0.29, "DD-r²SCAN": 0.02, "HISS": 0.15, "r²SCAN": 0.58}, "absorbed_light_that_frees_the_carrier_eV": {"HSE06": 4.23, "DD-r²SCAN": 5.93, "HISS": 5.16, "r²SCAN": 3.26}, "no_cross_section": "No usable electron–phonon coupling was obtained."}, "agreement_between_methods": {"the_level_lies": {"in the gap's lower half": "HSE06, DD-r²SCAN, HISS and r²SCAN"}, "the_electron's_capture_is": {"inverted": "HSE06, DD-r²SCAN, HISS and r²SCAN"}, "the_hole's_capture_is": {"not inverted": "HSE06, DD-r²SCAN, HISS and r²SCAN"}, "range_of_λ_among_the_hybrids_as_percent_of_its_mean": 8}, "atoms_in_HSE06": {"orbital_that_takes_the_carrier": "By Löwdin's projections at x = 0.5 and one k-point, which can make like atoms differ, it has 69% on Si2 (mostly s), 9% on O5 (mostly p) and 7% on O6 (mostly p), and 1% on the half of the atoms that is furthest from the defect.", "bonds_and_near_distances_that_change_most_Å_from_+3_to_+2": ["Si2–Si1 5.044 → 4.490", "Si3–F1 2.048 → 1.726", "Si2–F1 1.591 → 1.803", "Si2–O5 1.510 → 1.580", "Si5–O6 1.702 → 1.644", "O6–Si2 1.526 → 1.576", "Si4–O5 1.684 → 1.641"], "shortest_distances_between_a_vacancy's_neighbours_Å": ["Si–Si 5.04 → 4.49 (3.06 in the perfect crystal)"], "columns": "atom | place at x = 0, in Å from the defect's middle | move to x = 1, in Å | moments at x = 0 and 1, in μB | Bader charges likewise", "nearest_atoms": ["F1 | 1.46 -2.14 -0.37 | 0.02 -0.06 -0.03 | 0.00 0.05 | -0.87 -0.91", "Si1 | -0.59 1.79 1.11 | 0.00 0.00 0.02 | 0.00 0.01 | 3.33 3.33", "O1 | -0.95 2.41 -0.30 | -0.01 -0.01 0.02 | 0.00 0.00 | -1.67 -1.67", "O2 | 0.92 1.34 1.19 | 0.00 0.01 0.02 | 0.00 0.00 | -1.66 -1.67", "Si2 | 1.00 -1.95 -1.88 | -0.56 0.42 0.17 | 0.00 0.70 | 3.29 2.54", "O3 | -1.52 0.56 1.54 | 0.00 0.00 0.03 | 0.00 0.00 | -1.66 -1.67", "O4 | -0.97 3.07 2.32 | -0.01 0.00 0.02 | 0.00 0.00 | -1.70 -1.70", "Si3 | 2.07 -3.92 0.43 | -0.07 0.22 -0.15 | 0.00 0.01 | 3.31 3.35", "O5 | 1.59 -0.76 -2.60 | -0.08 -0.10 -0.07 | 0.00 0.09 | -1.64 -1.65", "O6 | -0.09 -2.92 -2.33 | -0.10 0.06 0.06 | 0.00 0.06 | -1.63 -1.66", "Si4 | 2.07 0.63 -3.42 | -0.04 -0.12 0.02 | 0.00 0.01 | 3.35 3.35", "Si5 | -0.36 -4.06 -3.57 | 0.02 0.09 0.09 | 0.00 0.01 | 3.35 3.35"]}, "curves_in_HSE06": {"columns": "x | Q in u½Å | the cell's energy in eV above its own minimum, of F_O–v_O(+3) | of F_O–v_O(+2). Brackets mark a point that the curve leaves out, as one charge's electrons are changing their state there or before it, and a dash one that wasn't obtained.", "points": ["-0.91 | -4.24 | 2.601 | –", "-0.69 | -3.22 | 1.419 | –", "-0.48 | -2.23 | 0.633 | (2.350)", "-0.26 | -1.22 | 0.171 | (2.500)", "0.00 | 0.00 | 0.000 | (2.896)", "0.17 | 0.78 | 0.059 | 2.506", "0.33 | 1.56 | 0.226 | 1.773", "0.50 | 2.34 | 0.501 | 1.071", "0.67 | 3.11 | 0.895 | 0.503", "0.83 | 3.89 | 1.417 | 0.131", "1.00 | 4.67 | 2.050 | 0.000", "1.17 | 5.48 | (2.757) | 0.150", "1.35 | 6.29 | (3.513) | 0.601", "1.53 | 7.14 | (4.404) | 1.393", "1.73 | 8.06 | (5.524) | 2.586"]}, "host_crystal": {"primitive_cell_Å": ["4.9192 0.0000 0.0000", "-2.4596 4.2602 0.0000", "0.0000 0.0000 5.4160"], "supercell_matrix": [[-2, 1, 0], [-2, -3, 0], [2, 1, 2]], "nearest_image_Å": 13, "means_over_directions_in_r²SCAN": {"optical_permittivity": 2.4, "static_permittivity": 4.5, "mean_longitudinal_optical_phonon_meV": 124}, "masses_of_one_band_and_valley_in_HSE06": {"electron": {"density_of_states": 0.49, "harmonic_mean": 0.49}, "hole": {"density_of_states": 4.2, "harmonic_mean": 3.0}}}, "notes_on_the_results": {"notes_with_values_in_HSE06_unless_they_name_another_method": ["This F_O–v_O(+3) lies 1.80 eV above the lowest that was found at that charge, and so is metastable. The level between the two charges' lowest states is at 2.80 eV from the valence band's edge.", "F_O–v_O(+2) is never the lowest charge (a negative U), by at least 0.83 eV: +3 and +1 are equal at 1.97 eV from the valence band's edge.", "In the search for starts this pair at +3 and +2 lay above its separated parts at every Fermi level, so there it isn't bound, and would last only while they can't move.", "In HSE06, DD-r²SCAN, HISS and r²SCAN the charge correction of F_O–v_O(+3) is large or fits poorly, so the level is less sure.", "In HSE06, DD-r²SCAN, HISS and r²SCAN the level stops moving along the line before it reaches the conduction band. An excited state, which an extended curve may follow, or other motions could still take it there, so this doesn't show that electrons are captured slowly.", "In HSE06, DD-r²SCAN, HISS and r²SCAN the carrier changes its orbital on the defect between the minima. The curves keep to one orbital, so barriers beyond that change are less sure.", "In HSE06, DD-r²SCAN, HISS and r²SCAN an atom moves by over 0.6 Å, so one straight vibration describes the change only roughly.", "In DD-r²SCAN an atom ended over 0.25 Å from its start, so the values are for another structure than HSE06's.", "A level that involves a strongly relaxed state can depend on the cell. "]}, "run_times": ["HSE06 relaxation and search for lower electronic states in our DFT code, 4 runs (143 atoms): 16 to 24 s each on one H100.", "HSE06 in our DFT code: both charges' relaxations, the points of both curves, and the searches for lower electronic states (143 atoms): 147 s on one H100.", "HSE06 relaxation of the perfect supercell, and band edges in the primitive cell, in our DFT code (144 atoms): 15 s on one H200.", "HSE06 electron–phonon couplings with the band edges in our DFT code (143 atoms): 108 s on one H100.", "DD-r²SCAN in our DFT code: both charges' relaxations, the points of both curves, and the searches for lower electronic states (143 atoms): 274 s on one H100.", "DD-r²SCAN relaxation of the perfect supercell, and band edges in the primitive cell, in our DFT code (144 atoms): 16 s on one H200.", "HISS in our DFT code: both charges' relaxations, the points of both curves, and the searches for lower electronic states (143 atoms): 278 s on one H100.", "HISS relaxation of the perfect supercell, and band edges in the primitive cell, in our DFT code (144 atoms): 24 s on one H200.", "r²SCAN in our DFT code: both charges' relaxations, the points of both curves, and the searches for lower electronic states (143 atoms): 770 s on 32 vCPUs (AMD EPYC 9755).", "r²SCAN relaxation of the perfect supercell, and band edges in the primitive cell, in our DFT code (144 atoms): 10 s on 32 vCPUs (AMD EPYC)."]}